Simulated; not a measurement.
{"formula": "Ta3RuPt2", "space_group": "Pmma", "property": "Bader charges", "method": {"name": "r²SCAN, with Bader's analysis of the density", "program": "our DFT code", "known_error": "In our tests on over 100 crystals, our DFT code's and VASP's mean charges of an element differed by 0.01 e in the median, and by about 0.3 e at most, in perchlorates, where our DFT code's match a calculation with all the electrons."}, "notes": ["A Bader charge is not an oxidation state: in a salt it's usually smaller, and in an alloy it also counts how the atoms share the space.", "Our own script averages the atoms' charges, and gives any maximum of the density on a bond between two like atoms of a non-metal or metalloid to those atoms.", "Electrons between the atoms, as in an electride, count as an atom's unless the density has a maximum there.", "The values leave out spin–orbit coupling."], "structure": {"cell": {"a": 13.797, "b": 2.847, "c": 4.9}, "sites": [["Ta", "2e", 0.25, 0, 0.0353], ["Ta", "4i", 0.0896, 0, 0.6611], ["Ru", "2f", 0.25, 0.5, 0.5262], ["Pt", "4j", 0.0807, 0.5, 0.1665]], "relaxed_in": "r²SCAN", "starting_structure": "a calculated one from the Open Quantum Materials Database"}, "values": {"mean_charges_e": {"Ta": 1.16, "Ru": -0.94, "Pt": -1.27}, "mean_basin_volumes_Å3": {"Ta": 13.6, "Ru": 17.1, "Pt": 19.2}}, "ground_state": {"method": "r²SCAN", "program": "our DFT code", "energy_above_hull_meV_per_atom": 70, "magnetic_order": "none"}, "run_times": {"this_property": ["Our DFT code, r²SCAN single point with Bader charges (12 atoms, 480 k-points): 14 s on 16 vCPUs (AMD EPYC)."]}}